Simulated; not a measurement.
{"formula": "Sc2AlF9", "space_group": "P-3m1", "property": "effective masses", "method": {"name": "r²SCAN without spin–orbit coupling or phonons, as the bare bands' conductivity masses, averaged over each edge's carriers at 300 K", "program": "The DFT code and BoltzTraP2 26.3.1"}, "notes": ["A carrier's mass is the harmonic mean over directions.", "The distance to the next band is the least at one k-point, among the states within 0.1 eV of the edge.", "The remaining notes are on the crystal's structure and ground state.", "The gap of a halide in r²SCAN is typically 25 to 35% too narrow, by our tests."], "caution": "Some of these results are doubtful; see the notes after them.", "structure": {"cell": {"a": 5.486, "c": 6.748}, "sites": [["Sc", "2d", "1/3", "2/3", 0.3188], ["Al", "1a", 0, 0, 0], ["F", "3f", 0.5, 0, 0.5], ["F", "6i", 0.1561, 0.8439, 0.1531]], "relaxed_in": "r²SCAN", "starting_structure": "a calculated one, made by putting other elements into a structure from the Materials Project or the Crystallography Open Database and relaxing it with the learned potential PET-OMat"}, "values": {"electron_mass_mₑ": 5.0, "electron_masses_by_direction_mₑ": {"in the ab plane": 3.9, "along c": 10}, "electron_density_of_states_mass_mₑ": 14, "effective_density_of_conduction_states_at_300_K_per_cm3": 1.4e+21, "conduction_bottom_at": "Γ", "distance_to_the_next_conduction_band_eV": 0.0, "hole_mass_mₑ": 3.9, "hole_masses_by_direction_mₑ": {"in the ab plane": 3.8, "along c": 4.0}, "hole_density_of_states_mass_mₑ": 17, "effective_density_of_valence_states_at_300_K_per_cm3": 1.7e+21, "valence_top_at": "A", "distance_to_the_next_valence_band_eV": 0.0}, "ground_state": {"method": "r²SCAN", "program": "dft", "energy_above_hull_meV_per_atom": 6, "magnetic_order": "none"}, "notes_on_the_results": {"notes": ["Three bands meet at the valence top."], "on_the_method": {"known_error": "We have no test on bands as narrow as its electrons' and holes', whose masses depend strongly on the functional, and whose real carriers often hop as small polarons."}}, "run_times": {"this_property": ["r²SCAN single point with band energies, 2 runs (12 atoms, 72 k-points): 7 s (bands at 1 k-point) and 10 s (bands at 38 k-points) on 4 vCPUs (AMD EPYC).", "r²SCAN single point with band energies, 5 runs (12 atoms, 72 k-points): from 6 s (bands at 126 k-points) to 12 s (bands at 320 k-points) on 16 vCPUs (AMD EPYC), summing to 43 s.", "BoltzTraP2, band interpolation and Boltzmann transport (12 atoms, 9 bands, 617 irreducible k-points): 21 s on 4 vCPUs (AMD EPYC).", "Together these used 14 vCPU-minutes."]}}